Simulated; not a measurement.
{"formula": "LiRh2Si2", "space_group": "P4/mbm", "property": "electric field gradients and quadrupole couplings", "method": {"name": "r²SCAN", "program": "dft", "known_error": "In our tests on 74 crystals, 83 quadrupole couplings of various elements lay typically 10% from the measured ones, and within 25% four times in five, though small ones can be far off."}, "notes": ["The gradients are for atoms at rest. Vzz is the tensor's principal value of largest size. A coupling is the size of eQVzz/h, for the isotope's tabulated quadrupole moment Q (Stone, IAEA, INDC(NDS)-0833, 2021)."], "caution": "Some of these results are doubtful; see the notes after them.", "values": {"sites": {"Li": {"Vzz_1e21_V_per_m2": 0.1, "asymmetry": 0.0, "Vzz_axis": "along c (towards a neighbouring Li)", "isotope": "7Li", "quadrupole_coupling_size_MHz": 0.092, "highest_NQR_line_MHz": 0.046}, "Rh": {"Vzz_1e21_V_per_m2": -5.13, "asymmetry": 0.14}, "Si": {"Vzz_1e21_V_per_m2": -2.64, "asymmetry": 0.59}}}, "structure": {"cell": {"a": 6.988, "c": 2.737}, "sites": [["Li", "2a", 0, 0, 0], ["Rh", "4h", 0.1496, 0.6496, 0.5], ["Si", "4g", 0.3547, 0.8547, 0]], "relaxed_in": "r²SCAN", "starting_structure": "a calculated one from the Materials Project"}, "ground_state": {"method": "r²SCAN", "program": "dft", "energy_above_hull_meV_per_atom": 2, "magnetic_order": "none"}, "notes_on_the_results": {"notes": ["At Rh and Si, a coarser mesh of k-points may change the gradient by up to a quarter, or by 0.04 × 10²¹ V/m² where it is small."]}, "run_times": {"this_property": ["r²SCAN single point with electric field gradients (10 atoms, 2,940 k-points): 10 s on 16 vCPUs (AMD EPYC).", "r²SCAN single point with electric field gradients (10 atoms, 1,372 k-points): 15 s on 4 vCPUs (AMD EPYC).", "Together these used 3.7 vCPU-minutes."]}}